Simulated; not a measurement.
{"formula": "NbFe", "space_group": "R-3m", "property": "relaxed structure and formation energy", "method": {"name": "r²SCAN", "program": "dft", "known_error": "On magnetic metals in our tests, it missed measured formation enthalpies by 0.08 eV per atom and volumes by 2% on average. Its competing phases and elements may have used any of our builds. Put on one zero, their energies agreed within 0.13 meV per atom in nine of ten, but about one magnetic run in fifty ended in another state."}, "notes": ["A learned potential took the relaxation's first steps, and DFT finished it. No distortion of lower symmetry was looked for, except any that an order of spins or orbitals brings, so the crystal may be unstable against one.", "The hull is built from a list of measured and predicted phases of these elements, in the same method. Most of those were relaxed by a learned potential and then loosely by DFT, which in a few left the potential's cell as it was.", "In our tests the cohesive energies of 22 transition metals missed by 0.4 eV per atom on average, and a compound carries its elements' errors in proportion.", "The states at the Fermi level are averaged over about 0.1 eV.", "A label such as Nb1 counts that element's sites, in the structure's order.", "The formation energy is relative to bcc Nb and ferromagnetic bcc Fe.", "The relaxed crystal is itself among the listed phases, one from the Materials Project.", "r²SCAN puts the magnetic metals Cr, Fe and Co too low in energy beside many of their compounds, so one that has been made can seem unstable, most of all where that element is among its competing phases. In our tests, the formation energies of CoSb, Co₂P, Zr₂Co, HfCo₂, FeGe, FeSi and Cr₃Si lay about 0.1 to 0.2 eV per atom above measured ones, but those of Pt's alloys with Cr or Fe (CrPt₃, FePt, FePt₃ and Fe₃Pt) lay about as far below.", "r²SCAN can give a metal moments that are too large, or that the real one lacks, and can choose the wrong order."], "structure": {"cell": {"a": 4.941, "c": 54.424}, "sites": [["Nb", "3a", 0, 0, 0], ["Nb", "6c", 0, 0, 0.0851], ["Nb", "6c", 0, 0, 0.1744], ["Nb", "6c", 0, 0, 0.2256], ["Nb", "6c", 0, 0, 0.2724], ["Nb", "6c", 0, 0, 0.3252], ["Nb", "6c", 0, 0, 0.4175], ["Fe", "3b", 0, 0, 0.5], ["Fe", "18h", 0.1644, 0.8356, 0.6272], ["Fe", "18h", 0.166, 0.834, 0.1298]], "relaxed_in": "r²SCAN", "before_relaxation": {"source": "a calculated one from the Materials Project", "space_group": "R-3m", "cell": {"a": 4.926, "c": 53.746}, "sites": [["Nb", "3a", 0, 0, 0], ["Nb", "6c", 0, 0, 0.0845], ["Nb", "6c", 0, 0, 0.1739], ["Nb", "6c", 0, 0, 0.2245], ["Nb", "6c", 0, 0, 0.2735], ["Nb", "6c", 0, 0, 0.3256], ["Nb", "6c", 0, 0, 0.4177], ["Fe", "3b", 0, 0, 0.5], ["Fe", "18h", 0.1628, 0.8372, 0.6272], ["Fe", "18h", 0.1666, 0.8334, 0.1298]]}}, "values": {"formation_energy_eV_per_atom": -0.025, "energy_above_hull_meV_per_atom": 5, "cohesive_energy_eV_per_atom": 5.57, "band_gap_eV": 0.0, "states_at_fermi_level_per_eV_per_atom": 0.76, "unenhanced_sommerfeld_coefficient_mJ_per_K2_per_mol_of_atoms": 1.8, "density_g_per_cm3": 8.37, "volume_Å3_per_atom": 14.75, "magnetic_order": "antiferromagnetic", "kind_of_order_is_decided_in_this_method": true, "net_moment_μB_per_formula_unit": 0.0, "dimensions_of_bonding": 3, "is_polar": false, "nearest_neighbours_Å": {"Fe–Fe": 2.44, "Nb–Nb": 2.55, "Nb–Fe": 2.59}, "neighbours": {"Nb1": "6 Fe at 2.59 Å and 6 Nb at 2.89 Å [icosahedron]", "Nb2 and Nb7": "6 Fe at 2.81 to 2.87 Å and 9 Nb at 2.85 to 3.14 Å", "Nb3": "4 Nb (1 at 2.78 and 3 at 2.98 Å) and 12 Fe (3 at 2.81, 3 at 2.88 and 6 at 2.93 Å)", "Nb4": "8 Nb at 2.55 to 3.13 Å and 6 Fe at 2.75 Å", "Nb5": "8 Nb (1 at 2.55 and 7 at 2.87 to 3.14 Å) and 6 Fe at 2.73 Å", "Nb6": "7 Nb (1 at 2.87, 3 at 2.89 and 3 at 2.99 Å) and 9 Fe (3 at 2.95 and 6 at 3.00 Å)", "Fe1": "6 Fe at 2.46 Å and 6 Nb at 2.88 Å [icosahedron]", "Fe2": "4 Fe (2 at 2.44 and 2 at 2.50 Å) and 8 Nb at 2.59 to 3.00 Å [icosahedron]", "Fe3": "5 Fe (3 at 2.46 and 2 at 2.48 Å) and 7 Nb at 2.75 to 2.93 Å [icosahedron]"}, "lowest_mixture_of_other_formulas": [{"formula": "Nb6Fe7", "space_group": "R-3m", "share_of_atoms": 0.929, "formation_energy_eV_per_atom": -0.033, "structure_is_from": "the Materials Project"}, {"formula": "Nb", "share_of_atoms": 0.071}], "energy_above_that_mixture_meV_per_atom": 5}, "notes_on_the_results": {"notes": ["Learned potentials relaxed some other structures of this formula and put them higher, and DFT didn't calculate them. The nearest is in space group Pm-3m, and is estimated to lie about 80 meV per atom higher."]}, "run_times": {"relaxation_and_ground_state": ["The learned potential PET-OMat, first guess at the structure, which DFT may not use (26 atoms): 9 s on 4 vCPUs (Intel Xeon).", "r²SCAN single point, 4 runs (spin-polarised): from 3 s (26 atoms, 25 k-points) to 5 s (26 atoms, 128 k-points, light settings) on one H100 GPU, summing to 15 s.", "r²SCAN single point, 7 runs (light settings): from 18 s (26 atoms, 128 k-points) to 3.5 min (52 atoms, 64 k-points, spin-polarised) on 4 vCPUs, summing to 11 min.", "r²SCAN single point, 8 runs (spin-polarised): from 24 s (52 atoms, 64 k-points, light settings) to 3.0 min (52 atoms, 169 k-points) on 16 vCPUs, summing to 9.1 min.", "r²SCAN relaxation, 3 runs (spin-polarised): from 41 s (26 atoms, 121 k-points, 5 steps) to 56 s (26 atoms, 128 k-points, 7 steps) on 16 vCPUs, summing to 2.5 min.", "r²SCAN single point, with its SCF unconverged, 37 runs (26 atoms, 128 k-points, spin-polarised, light settings): 3.6 to 37 min each on 16 vCPUs, summing to 6.6 h.", "r²SCAN single point, with its SCF unconverged, 13 runs (26 atoms, 128 k-points, spin-polarised, light settings): 10 to 70 min each on 4 vCPUs, summing to 8.3 h.", "r²SCAN single point, 37 runs (26 atoms, 128 k-points, spin-polarised, light settings): 3.9 to 19 min each on 32 vCPUs, summing to 5.3 h.", "r²SCAN single point, 21 runs (26 atoms, 128 k-points, spin-polarised, light settings): 12 s to 6.2 min each on one H100 GPU, summing to 79 min.", "r²SCAN relaxation, with its SCF unconverged (26 atoms, 121 k-points, spin-polarised, 8 steps): 3.0 min on one H100 GPU.", "r²SCAN relaxation (26 atoms, 121 k-points, spin-polarised, 12 steps): 18 min on one H100 GPU.", "r²SCAN single point with band energies (52 atoms, 169 k-points, bands at 58 k-points, spin-polarised): 7 s on one H100 GPU.", "Together these used 313 vCPU-hours and 1.7 h of an H100."]}}